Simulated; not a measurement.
{"formula": "Sc2NiP", "space_group": "P2_1/m", "property": "relaxed structure and formation energy", "method": {"name": "r²SCAN", "program": "dft", "known_error": "On compounds other than oxides and halides in our tests, it missed measured formation enthalpies by 0.06 eV per atom and volumes by 1.6% on average. Its competing phases and elements may have used any of our builds. Put on one zero, their energies agreed within 0.13 meV per atom in nine of ten, but about one magnetic run in fifty ended in another state."}, "notes": ["A learned potential took the relaxation's first steps, and DFT finished it. No distortion of lower symmetry was looked for, except any that an order of spins or orbitals brings, so the crystal may be unstable against one.", "The hull is built from a list of measured and predicted phases of these elements, in the same method. Most of those were relaxed by a learned potential and then loosely by DFT, which in a few left the potential's cell as it was.", "In our tests the cohesive energies of 22 transition metals missed by 0.4 eV per atom on average, and a compound carries its elements' errors in proportion.", "A label such as Sc1 counts that element's sites, in the structure's order.", "The formation energy is relative to hcp Sc (ferromagnetic in r²SCAN, unlike the real metal; the moments lower that metal by about 40 meV per Sc atom), ferromagnetic fcc Ni and black P (measured enthalpies usually start from red P or else from white P, which lies higher)."], "caution": "Some of these results are doubtful; see the notes after them.", "values": {"formation_energy_eV_per_atom": -1.057, "energy_above_hull_meV_per_atom": 37, "cohesive_energy_eV_per_atom": 5.08, "band_gap_eV": 0.0, "states_at_fermi_level_per_eV_per_atom": 0.24, "unenhanced_sommerfeld_coefficient_mJ_per_K2_per_mol_of_atoms": 0.57, "density_g_per_cm3": 4.44, "volume_Å3_per_atom": 16.78, "magnetic_order": "antiferromagnetic", "kind_of_order_is_decided_in_this_method": true, "net_moment_μB_per_formula_unit": 0.0, "dimensions_of_bonding": 3, "is_polar": false, "nearest_neighbours_Å": {"Ni–P": 2.32, "Sc–Ni": 2.65}, "neighbours": {"Sc1": "3 Ni (2 at 2.65 and 1 at 2.77 Å), 4 P (1 at 2.73, 1 at 2.75 and 2 at 2.76 Å) and 7 Sc at 3.28 to 3.53 Å", "Sc2": "4 Ni (2 at 2.68, 1 at 2.82 and 1 at 2.84 Å), 3 P (1 at 2.76 and 2 at 2.78 Å) and 7 Sc at 3.28 to 3.52 Å", "Ni": "2 P at 2.32 Å (106° apart) and 7 Sc at 2.65 to 2.84 Å", "P": "2 Ni at 2.32 Å (106° apart) and 7 Sc at 2.73 to 2.78 Å"}, "shortest_distances_of_other_pairs_Å": {"Ni–Ni": 3.72}, "lowest_mixture_of_other_formulas": [{"formula": "ScNi", "space_group": "Pm-3m", "share_of_atoms": 0.5, "formation_energy_eV_per_atom": -0.466, "structure_is_from": "the Materials Project"}, {"formula": "ScP", "space_group": "Fm-3m", "share_of_atoms": 0.5, "formation_energy_eV_per_atom": -1.693, "structure_is_from": "the Materials Project"}], "energy_above_that_mixture_meV_per_atom": 22}, "structure": {"cell": {"a": 5.199, "b": 3.724, "c": 7.453, "beta": 111.48}, "sites": [["Sc", "2e", 0.2215, 0.25, 0.4158], ["Sc", "2e", 0.2173, 0.25, 0.9422], ["Ni", "2e", 0.6298, 0.25, 0.7808], ["P", "2e", 0.6577, 0.25, 0.2907]], "relaxed_in": "r²SCAN", "before_relaxation": {"source": "a calculated one from the Alexandria database", "space_group": "P2_1/m", "cell": {"a": 5.239, "b": 3.755, "c": 7.338, "beta": 110.87}, "sites": [["Sc", "2e", 0.2155, 0.25, 0.4168], ["Sc", "2e", 0.2158, 0.25, 0.939], ["Ni", "2e", 0.6364, 0.25, 0.783], ["P", "2e", 0.6552, 0.25, 0.2908]]}}, "notes_on_the_results": {"notes": ["The states at the Fermi level are averaged over about 0.1 eV. Its bands overlap so little that this average may be what gives it most of them, so they and the Sommerfeld coefficient are only rough.", "Through its 4 P, Sc1 shares edges with 5 Sc, and corners with 14 Sc (Sc–P–Sc 75 to 155°). Through its 3 P, Sc2 shares edges with 3 Sc, and corners with 12 Sc (Sc–P–Sc 75 to 155°). That count leaves out Ni.", "The crystal lies 37 meV per atom above another structure of this formula, one from Alexandria in space group Amm2. That structure has a formation energy of −1.094 eV per atom and 16.7 Å³ per atom, and is listed with 4 atoms in its primitive cell. On its own mesh of k-points, that structure's gap is zero in r²SCAN.", "Only some starts reach its moments, and DFT often gives such a metal moments that the real one lacks, so this one's may not be real.", "It has no gap, as the valence and conduction bands overlap, by at least 0.06 eV."]}, "run_times": {"relaxation_and_ground_state": ["The learned potential PET-OMat, first guess at the structure, which DFT may not use (8 atoms): 11 s on 4 vCPUs (AMD EPYC).", "r²SCAN single point, 9 runs (8 atoms): from 19 s (240 k-points, light settings) to 98 s (240 k-points, spin-polarised, light settings) on 4 vCPUs (Intel Xeon), summing to 6.3 min.", "r²SCAN single point, 6 runs: from 18 s (8 atoms, 630 k-points) to 37 s (16 atoms, 336 k-points, spin-polarised) on 16 vCPUs (Intel Xeon), summing to 2.5 min.", "r²SCAN relaxation, 3 runs: from 16 s (8 atoms, 270 k-points, 5 steps) to 1.7 min (16 atoms, 336 k-points, spin-polarised, 5 steps) on 16 vCPUs (Intel Xeon), summing to 2.4 min.", "r²SCAN single point with band energies, 3 runs (16 atoms, 336 k-points, spin-polarised): from 40 s (bands at 60 k-points) to 1.8 min (bands at 255 k-points) on 16 vCPUs (Intel Xeon), summing to 3.2 min.", "Together these used 2.6 vCPU-hours."]}}